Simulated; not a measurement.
{"formula": "YAuGe", "space_group": "P6_3mc", "property": "surface energy and work function", "of": {"face": "(1 0 -1 0)", "termination": "half a plane of Y, with AuGe at 1.28 Å beneath it as cut"}, "method": {"name": "r²SCAN on a slab", "program": "dft", "known_error": "In our r²SCAN tests, work functions were 0.2 eV too low on average and up to 0.7 (37 faces of 16 crystals), and five elements' mean surface energies within 21% of measurement; compounds' are untested."}, "notes": ["The surface stress is rough: in our test on one face of a metal, it went from 0.8 to 1.9 N/m with the mesh and the thickness.", "The cut leaves half of one plane on each side, and a face that ends in a whole plane can have very different values.", "The cut breaks 18.3 Y–Au (3.01 to 3.31 Å), 18.3 Y–Ge (2.99 to 3.34 Å) and 6.1 Au–Ge (2.61 Å) bonds per nm², for the two new faces together.", "The slab is bare and stoichiometric. A learned potential (PET-OMat) chose its cut and starting positions, from which r²SCAN relaxed it. A reconstruction may have been missed, and no other thickness was tried.", "The values leave out spin–orbit coupling."], "caution": "The crystal's structure or ground state is in some doubt; see the notes after the results.", "values": {"surface_energy_J_per_m2": 1.49, "work_function_eV": 2.43, "tensile_surface_stress_averaged_over_directions_N_per_m": -0.8, "outer_atoms_move_out_from_slab_middle_A": {"Y": -0.43}}, "structure": {"cell": {"a": 4.422, "c": 7.414}, "sites": [["Y", "2a", 0, 0, 0], ["Au", "2b", "1/3", "2/3", 0.2163], ["Ge", "2b", "1/3", "2/3", 0.7914]], "relaxed_in": "r²SCAN", "starting_structure": "a measured one from the Crystallography Open Database", "slab": {"atoms": 24, "thickness_A": 15.3, "surface_cell": {"a": 4.42, "b": 7.41, "gamma": 90.0}}}, "ground_state": {"method": "r²SCAN", "program": "dft", "energy_above_hull_meV_per_atom": 0, "magnetic_order": "none"}, "notes_on_the_results": {"notes": ["Another cut of this face gives 1.5 J/m².", "The remaining notes are on the crystal's structure and ground state.", "Learned potentials relaxed some other structures of this formula and put them higher, and DFT didn't calculate them, so one may still be lower.", "Spin–orbit coupling takes the ground state's density of states at the Fermi level from 0.13 to 0.10 per eV per atom."]}, "run_times": {"this_property": ["The learned potential PET-OMat, first guess at the structure, which DFT may not use (6 atoms): 6 s on 4 vCPUs (AMD EPYC).", "The learned potential PET-OMat, screening and relaxations of candidate slabs, 3 runs (at most 112 atoms): from 30 s (1 face) to 3.1 min (12 faces) on 16 vCPUs (Intel Xeon), summing to 4.1 min.", "r²SCAN relaxation in a fixed cell, 6 runs (cell with vacuum): from 16 s (12 atoms, 81 k-points, 4 steps) to 5.1 min (60 atoms, 20 k-points, 6 steps) on 16 vCPUs (AMD EPYC), summing to 11 min.", "r²SCAN single point, 7 runs: from 30 s (12 atoms, 936 k-points) to 4.6 min (60 atoms, 42 k-points, cell with vacuum) on 16 vCPUs (AMD EPYC), summing to 12 min.", "r²SCAN single point, 4 runs: from 22 s (6 atoms, 1,521 k-points) to 3.1 min (6 atoms, 1,950 k-points) on 4 vCPUs (AMD EPYC), summing to 6.3 min.", "Together these used 7.7 vCPU-hours.", "These runs were for 6 cuts of its faces together."]}}